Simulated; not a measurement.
{"formula": "LiNpClF4", "space_group": "C2/m", "property": "orbital make-up of the electronic states", "method": {"name": "r²SCAN+U (U = 1 eV on Np), with Löwdin's projections of the states", "program": "dft", "known_error": "We haven't tested it with a U on an f shell, and without a U another choice of orbitals often changes a share by 10 to 60% of itself, and typically moves a centre by 0.1 eV, or by 0.3 for an early metal's d and 0.7 for a metal's p."}, "notes": ["The DFT code projects the states on free atoms' orbitals, made orthogonal by Löwdin's method, and our own script averages over energy, so counts and shares are approximate.", "A shell's centre is the mean energy of the middle 80% of its filled states, over all its element's atoms, and its marks are the means around their 10% and 90% points. Its count includes its share of the bonds, so a formally empty shell has one too.", "What a shell has below the lowest energy that is counted, as in the 2s bands of N, O and F, is left out, so its count can be short.", "Energies are from the valence-band top, and states are counted down to −12 eV. A shell may have gaps between its marks, so its centre is a mean and needn't be a level. Weight in a distant band can pull a mark far out, and the centre too.", "The U lowers the filled states of the shell that it acts on and raises the empty ones, so these figures depend on its size.", "In reality the 5f states of Np are much changed by spin–orbit coupling and by correlation, which are left out, so their figures are only a rough guide.", "The shares of the highest filled and the lowest empty state are means over any states that are degenerate with them. Those within 0.3 eV can differ, since a flatter band nearby can outweigh that state.", "The rest of the states lies in shells that aren't named, such as most elements' outer s, or in no orbital, as between the atoms. Most metals' empty p shells aren't projected on, so their neighbours' counts and shares take in part of that weight.", "The d shell of Np is wide enough to take in part of the neighbours' states, so its weight in the filled states can be too high.", "The remaining notes are on the crystal's structure and ground state.", "The ground state's moments on neptunium are the spins alone, without the orbital moments that spin–orbit coupling brings. The real moments on neptunium, and their order, may be quite different, or they may vanish.", "r²SCAN+U can choose the wrong magnetic order, or give one to a crystal that really has none."], "caution": "The crystal's structure or ground state is in some doubt; see the notes after the results.", "values": {"filled_shells": {"Np 6d": {"electrons_per_atom": 1.2, "centre_eV": -4.02, "lower_mark_eV": -5.2, "upper_mark_eV": -1.6}, "Np 5f": {"electrons_per_atom": 3.6, "centre_eV": -0.93, "lower_mark_eV": -3.7, "upper_mark_eV": -0.1}, "Cl 3p": {"electrons_per_atom": 5.3, "centre_eV": -1.4, "lower_mark_eV": -2.7, "upper_mark_eV": -0.6}, "F 2p": {"electrons_per_atom": 5.5, "centre_eV": -3.65, "lower_mark_eV": -4.9, "upper_mark_eV": -2.5}}, "shares_within_0.3_eV_of_the_valence_band_top_percent": {"Np 5f": 69, "Cl 3p": 20, "F 2p": 9, "Np 6d": 1, "the rest": 1}, "shares_within_0.3_eV_of_the_conduction_band_bottom_percent": {"Np 5f": 90, "F 2p": 5, "Cl 3p": 2, "Np 6d": 2, "the rest": 1}, "shares_of_the_highest_filled_state_percent": {"Np 5f": 68, "Cl 3p": 17, "F 2p": 13, "Np 6d": 1, "the rest": 1}, "shares_of_the_lowest_empty_state_percent": {"Np 5f": 93, "F 2p": 4, "Np 6d": 2, "the rest": 1}, "other_spins_edge_below_the_valence_band_top_eV": 0.47, "other_spins_edge_above_the_conduction_band_bottom_eV": 0.83, "top_and_bottom_have_opposite_spins": false}, "structure": {"cell": {"a": 10.276, "b": 7.101, "c": 6.889, "beta": 107.56}, "sites": [["Li", "4i", 0.1303, 0, 0.2744], ["Np", "4i", 0.2703, 0, 0.8749], ["Cl", "4i", 0.4948, 0, 0.2359], ["F", "4i", 0.0552, 0, 0.8249], ["F", "4i", 0.1983, 0, 0.5519], ["F", "8j", 0.2125, 0.1878, 0.1474]], "relaxed_in": "r²SCAN+U (U = 1 eV on Np)", "starting_structure": "a calculated one from the Alexandria database"}, "ground_state": {"method": "r²SCAN+U", "program": "dft", "energy_above_hull_meV_per_atom": 19, "magnetic_order": "ferromagnetic", "kind_of_order_is_decided_in_this_method": false}, "notes_on_the_results": {"notes": ["The remaining notes are on the crystal's structure and ground state.", "The magnetic order is undecided, since the lowest states are too close to rank with confidence.", "The gap depends on the order: in r²SCAN+U and on the same k-points, another state, with opposed spins and no net moment, has a gap that is 0.16 eV wider.", "The electrons with a U may settle in several states, and this is the lowest that a search found in this cell."]}, "run_times": {"this_property": ["r²SCAN+U single point with density of states (14 atoms, 100 k-points, 900-point k-mesh for the density of states, spin-polarised): 2.6 min on 16 vCPUs (Intel Xeon)."]}}